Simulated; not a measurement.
{"formula": "C4H2OS4", "space_group": "P2_1/c", "property": "effective masses", "method": {"name": "r²SCAN+rVV10 without spin–orbit coupling or phonons, as the bare bands' conductivity masses, averaged over each edge's carriers at 300 K", "program": "The DFT code and BoltzTraP2 26.3.1"}, "notes": ["A carrier's mass is the harmonic mean over directions.", "The distance to the next band is the least at one k-point, among the states within 0.1 eV of the edge.", "Coordinates of k are in the reciprocal axes of the conventional cell.", "The remaining notes are on the crystal's structure and ground state.", "In a crystal of molecules, the gap in r²SCAN+rVV10 was typically 35 to 45% narrower than by G₀W₀ in our tests."], "caution": "Some of these results are doubtful; see the notes after them.", "values": {"electron_mass_mₑ": 7.4, "electron_masses_by_direction_mₑ": {"along b": 4.5, "at 12° from the normal to the ab plane": 7.7, "at 12° from a": 19}, "electron_density_of_states_mass_mₑ": 8.8, "effective_density_of_conduction_states_at_300_K_per_cm3": 6.6e+20, "conduction_bottom_at": "near k = (0.03, 0.46, 0.17)", "distance_to_the_next_conduction_band_eV": 0.0, "hole_mass_mₑ": 4.7, "hole_masses_by_direction_mₑ": {"at 17° from a": 3.5, "at 17° from the normal to the ab plane": 4.5, "along b": 7.5}, "hole_density_of_states_mass_mₑ": 5.5, "effective_density_of_valence_states_at_300_K_per_cm3": 3.2e+20, "valence_top_at": "near k = (0.5, 0.34, 0)", "distance_to_the_next_valence_band_eV": 0.0}, "structure": {"cell": {"a": 7.743, "b": 3.892, "c": 21.301, "beta": 97.52}, "sites": [["C", "4e", 0.0194, 0.2326, 0.1003], ["C", "4e", 0.2233, 0.0472, 0.8428], ["C", "4e", 0.2873, 0.0435, 0.9051], ["C", "4e", 0.4493, 0.6306, 0.6526], ["H", "4e", 0.3439, 0.6991, 0.1617], ["H", "4e", 0.4111, 0.1379, 0.1557], ["O", "4e", 0.1497, 0.1224, 0.5886], ["S", "4e", 0.0157, 0.6118, 0.3215], ["S", "4e", 0.1578, 0.6231, 0.4578], ["S", "4e", 0.3593, 0.2136, 0.7904], ["S", "4e", 0.4963, 0.2125, 0.9264]], "relaxed_in": "r²SCAN+rVV10", "starting_structure": "a measured one from the Crystallography Open Database"}, "ground_state": {"method": "r²SCAN+rVV10", "program": "dft", "energy_above_hull_meV_per_atom": 284, "magnetic_order": "none"}, "notes_on_the_results": {"notes": ["A check of the slopes at some points suggests that the interpolation makes the holes about 7% too light.", "The remaining notes are on the crystal's structure and ground state.", "Its volume ends 5% smaller than in the measured structure from which it began. The calculation leaves out thermal and zero-point expansion."], "on_the_method": {"known_error": "We have no test on crystals of molecules or on bands as narrow as its electrons' and holes', whose masses depend strongly on the functional, and whose real carriers often hop as small polarons."}}, "run_times": {"this_property": ["r²SCAN+rVV10 single point with band energies, 6 runs (44 atoms, 18 k-points): from 6 s (bands at 2 k-points) to 54 s (bands at 30 k-points) on 16 vCPUs, summing to 3.3 min.", "BoltzTraP2, band interpolation and Boltzmann transport (44 atoms, 11 bands, 298 irreducible k-points): 4 s on 4 vCPUs (AMD EPYC).", "Together these used 53 vCPU-minutes."]}}